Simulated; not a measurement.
{"formula": "MnWO4", "space_group": "P2/c", "property": "infrared spectrum", "method": {"name": "r²SCAN+U (U = 1.7 eV on Mn and 3 eV on W), from the harmonic vibrations at Γ and the Born charges, with those charges from Berry phases, and with the electronic permittivity in HSE06", "program": "dft", "known_error": "In our tests of r²SCAN on 200 measured infrared and Raman lines of 41 crystals, half of the frequencies were within 1.6% and nine in ten within 7%, soft ones worst, but no intensity was compared with a measurement; none of those tests was on a magnet."}, "notes": ["In our tests HSE06's electronic permittivity was 5% below the measured one in MnO, and 7 to 25% below PBEsol+U's in four oxides.", "By symmetry, the optical modes are 8Ag + 10Bg, seen in Raman spectra alone; and 7Au + 8Bu, seen in infrared spectra alone.", "The lines are at their harmonic, transverse frequencies. Stability away from Γ wasn't calculated. Intensities are areas, averaged over directions and for a mole of the formula as it's written. A relative one has the largest as 100, and is null where symmetry forbids the line. Brackets give the direction of the field that is absorbed. Only the main shares of the kinetic energy are given. A line with no motion named may still stretch bonds.", "The values leave out spin–orbit coupling.", "The remaining notes are on the crystal's structure and ground state.", "In our tests on oxides of divalent Mn or Ni, the gap in r²SCAN with a U was mostly too narrow, by up to 1.8 eV.", "r²SCAN+U can choose the wrong magnetic order, or give one to a crystal that really has none."], "caution": "Some of these results are doubtful; see the notes after them.", "structure": {"cell": {"a": 4.824, "b": 5.772, "c": 5, "beta": 91.1}, "sites": [["Mn", "2e", 0, 0.1816, 0.25], ["W", "2f", 0.5, 0.6799, 0.25], ["O", "4g", 0.2483, 0.1263, 0.6048], ["O", "4g", 0.2898, 0.3969, 0.0578]], "relaxed_in": "r²SCAN+U (U = 1.7 eV on Mn and 3 eV on W)", "starting_structure": "a measured one from the Crystallography Open Database"}, "values": {"infrared_active_lines": 15, "strongest_line_cm-1": 546, "its_intensity_km_per_mol": 1420, "total_intensity_km_per_mol": 5847, "highest_polar_longitudinal_frequency_cm-1": 887, "lines": [{"frequency_cm-1": 90, "symmetry": "Bg", "relative_intensity": null, "raman_active": true, "kinetic_energy": "W 82%"}, {"frequency_cm-1": 131, "symmetry": "Ag", "relative_intensity": null, "raman_active": true, "kinetic_energy": "W 52%, Mn 39%"}, {"frequency_cm-1": 150, "symmetry": "Bu (⊥ b)", "relative_intensity": 5, "raman_active": false, "kinetic_energy": "O 48%, Mn 44%"}, {"frequency_cm-1": 164, "symmetry": "Bg", "relative_intensity": null, "raman_active": true, "kinetic_energy": "Mn 51%, W 39%"}, {"frequency_cm-1": 169, "symmetry": "Bg", "relative_intensity": null, "raman_active": true, "kinetic_energy": "O 79%, Mn 19%"}, {"frequency_cm-1": 172, "symmetry": "Au (∥ b)", "relative_intensity": 9, "raman_active": false, "kinetic_energy": "Mn 81%"}, {"frequency_cm-1": 182, "symmetry": "Bg", "relative_intensity": null, "raman_active": true, "kinetic_energy": "Mn 71%, W 20%"}, {"frequency_cm-1": 197, "symmetry": "Bu (⊥ b)", "relative_intensity": 13, "raman_active": false, "kinetic_energy": "Mn 73%, O 17%"}, {"frequency_cm-1": 209, "symmetry": "Ag", "relative_intensity": null, "raman_active": true, "kinetic_energy": "Mn 59%, W 33%"}, {"frequency_cm-1": 242, "symmetry": "Bu (⊥ b)", "relative_intensity": 22, "raman_active": false, "kinetic_energy": "O 81%, W 16%"}, {"frequency_cm-1": 265, "symmetry": "Ag", "relative_intensity": null, "raman_active": true, "kinetic_energy": "O 95%"}, {"frequency_cm-1": 270, "symmetry": "Bu (⊥ b)", "relative_intensity": 51, "raman_active": false, "kinetic_energy": "O 83%"}, {"frequency_cm-1": 279, "symmetry": "Bg", "relative_intensity": null, "raman_active": true, "kinetic_energy": "W 34%, Mn 34%, O 32%"}, {"frequency_cm-1": 285, "symmetry": "Bu (⊥ b)", "relative_intensity": 6, "raman_active": false, "kinetic_energy": "O 53%, Mn 33%"}, {"frequency_cm-1": 297, "symmetry": "Bg", "relative_intensity": null, "raman_active": true, "kinetic_energy": "O 86%"}, {"frequency_cm-1": 311, "symmetry": "Au (∥ b)", "relative_intensity": 4, "raman_active": false, "kinetic_energy": "O 99%"}, {"frequency_cm-1": 332, "symmetry": "Ag", "relative_intensity": null, "raman_active": true, "kinetic_energy": "O 99%"}, {"frequency_cm-1": 341, "symmetry": "Au (∥ b)", "relative_intensity": 21, "raman_active": false, "kinetic_energy": "O 86%"}, {"frequency_cm-1": 362, "symmetry": "Bg", "relative_intensity": null, "raman_active": true, "kinetic_energy": "O 90%"}, {"frequency_cm-1": 401, "symmetry": "Ag", "relative_intensity": null, "raman_active": true, "kinetic_energy": "O 97%"}, {"frequency_cm-1": 418, "symmetry": "Au (∥ b)", "relative_intensity": 9, "raman_active": false, "kinetic_energy": "O 99%"}, {"frequency_cm-1": 443, "symmetry": "Bu (⊥ b)", "relative_intensity": 11, "raman_active": false, "kinetic_energy": "O 97%", "motion": "stretches W–O"}, {"frequency_cm-1": 488, "symmetry": "Au (∥ b)", "relative_intensity": 18, "raman_active": false, "kinetic_energy": "O 96%", "motion": "stretches W–O"}, {"frequency_cm-1": 506, "symmetry": "Bg", "relative_intensity": null, "raman_active": true, "kinetic_energy": "O 98%", "motion": "stretches W–O"}, {"frequency_cm-1": 544, "symmetry": "Ag", "relative_intensity": null, "raman_active": true, "kinetic_energy": "O 99%", "motion": "stretches W–O"}, {"frequency_cm-1": 546, "symmetry": "Bu (⊥ b)", "relative_intensity": 100, "raman_active": false, "kinetic_energy": "O 90%", "motion": "stretches W–O"}, {"frequency_cm-1": 657, "symmetry": "Au (∥ b)", "relative_intensity": 44, "raman_active": false, "kinetic_energy": "O 95%", "motion": "stretches W–O"}, {"frequency_cm-1": 662, "symmetry": "Bg", "relative_intensity": null, "raman_active": true, "kinetic_energy": "O 97%", "motion": "stretches W–O"}, {"frequency_cm-1": 694, "symmetry": "Ag", "relative_intensity": null, "raman_active": true, "kinetic_energy": "O 97%", "motion": "stretches W–O"}, {"frequency_cm-1": 755, "symmetry": "Bu (⊥ b)", "relative_intensity": 86, "raman_active": false, "kinetic_energy": "O 89%", "motion": "stretches W–O"}, {"frequency_cm-1": 766, "symmetry": "Bg", "relative_intensity": null, "raman_active": true, "kinetic_energy": "O 91%", "motion": "stretches W–O"}, {"frequency_cm-1": 850, "symmetry": "Au (∥ b)", "relative_intensity": 12, "raman_active": false, "kinetic_energy": "O 99%", "motion": "stretches W–O"}, {"frequency_cm-1": 872, "symmetry": "Ag", "relative_intensity": null, "raman_active": true, "kinetic_energy": "O 96%", "motion": "stretches W–O"}]}, "measured": ["The measured highest Raman-active phonon that isn't an LO mode is 885 cm⁻¹, by Raman scattering (quoted by Ruiz-Fuertes et al., arXiv:1107.0160, 2011).", "A measured frequency includes anharmonicity, which a harmonic one leaves out, and a mode that the measurement doesn't see can lie higher."], "ground_state": {"method": "r²SCAN+U", "program": "dft", "energy_above_hull_meV_per_atom": 0, "magnetic_order": "antiferromagnetic"}, "notes_on_the_results": {"notes": ["The measured lines, matched by symmetry and order, are as quoted by Ruiz-Fuertes et al. (arXiv:1107.0160).", "The second strongest line, at 755 cm⁻¹, is 86% as strong as the strongest, so a small error could make them change places.", "The Born charges, as means over directions and each element's atoms, are 2.80 for Mn, 6.17 for W and −2.24 for O."]}, "run_times": {"this_property": ["r²SCAN+U finite-difference Γ-point phonons with their ground state (24 atoms, 75 k-points, spin-polarised): 19 min on 16 vCPUs (AMD EPYC).", "r²SCAN+U single point with Berry-phase polarisation, 19 runs (24 atoms, 90 k-points, spin-polarised): 63 s to 2.9 min each on 16 vCPUs (AMD EPYC), summing to 42 min.", "HSE06 single point (24 atoms, 18 k-points, spin-polarised): 29 s on 16 vCPUs (AMD EPYC).", "HSE06 DFPT permittivity and Born charges with their ground state (24 atoms, 18 k-points, spin-polarised): 13 min on 32 vCPUs (AMD EPYC).", "Together these used 24 vCPU-hours."]}}